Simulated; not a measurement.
{"film": "amorphous In–Sn–Zn oxide (In:Sn:Zn = 3:1:2)", "defect": "one added H", "series": "Added H atoms in amorphous In–Sn–Zn oxide (In:Sn:Zn = 3:1:2), from site to site", "method": "Plane-wave PAW DFT in our DFT code, at the one k-point (¼, ¼, ¼) and at the film's own fixed lattice. r²SCAN found the structures, with the middle of a smooth cutoff at 330 eV in the searches and then at 540 eV. HSE06, DD-PBE0 and HISS are single points at those structures, at 510 eV. DD-PBE0 has 1/ε∞ = 0.251 of exact exchange, by the film's calculated ε∞, and HISS is a double range-separated hybrid. An even number of electrons was relaxed without spin, and then tested for a lower magnetic state in r²SCAN, but in the hybrids only at saddles with a narrow gap. \"HSE06, relaxed\" is no single point, but has each structure converged again in HSE06. At each charge DFT relaxed starting structures about the site, and for a full shell that stayed there a learned potential proposed more. The lowest form at the site was taken, which needn't be the lowest in the cell. Where hops were searched, it then settled, step by step, into any lower minimum that it reaches with its electrons kept, either over less than 0.2 eV or, if that minimum is no hop away, by a way no higher than its lowest hop. Values are for the settled form unless they say otherwise. H was searched throughout one sphere, of radius 3.5 Å about an O, so its forms lie at different places. At +1 it's a hydroxyl. At −1 it was searched as H⁻ on metal, and separately as a hydroxyl beside two electrons that metals trap within 4.2 Å of the H, and a level takes the lower of those in each method unless it says otherwise. That second search mostly began by drawing two metals together as the O between them made way, or by making room for a lone pair on any Sn, Sb or Ge. It had no learned potential, hops or settling, so how fast its form arises is unknown, and charge 0 wasn't started from it. A formation energy has the Fermi level at the conduction edge, counts O from ½O₂ and H from ½H₂ at rest, and has Kumagai and Oba's correction for a charge's images. A level (q/q′) is the Fermi level at which those charges tie. Levels are counted from the same method's conduction edge in the perfect cell, with its atoms at rest, so a negative one is in the gap and a positive one in the band. That edge is at Γ, from a 2×2×2 mesh. Electrons that spread over more than a quarter of the atoms are the band's, and give no value. Atoms' shares and charges, lengths and harmonic wavenumbers are r²SCAN's. A free energy adds the ideal gas and three modes for each atom that comes or goes, and no other change in the film's vibrations or edges. To see whether the glass itself had relaxed, each full shell's form was undone, with any missing O put back in the best of up to 25 holes. A form one hop away wasn't, and may include such a gain. It's the end of one of the lowest few hops, and others may end lower. A metal counts as bonded to O and to H within 2.65 and 2.45 Å for In, 2.6 and 2.35 Å for Sn and 2.5 and 2.25 Å for Zn. A bond to O is broken or made if it passes that by 0.15 Å on both sides. Coordinates are in Å from the O, the vacant site, the H or the middle of two H.", "film's_making": "The film is modelled by 6 cubic and periodic cells of 145 atoms, with no surface and no hydrogen of their own. They're fully oxidised (In at +3, Sn at +4, Zn at +2), so no cation dopes them, and they have no carriers. A learned potential cooled each from a melt, at 30 K/ps from 1,900 to 700 K, at no pressure. Its cations began mixed at random, and cells so small can't show whether they would separate. r²SCAN relaxed the cells to zero pressure, though a cube keeps a shear stress, mostly of 1 to 2 GPa, and aged them: it put a vacancy (neutral, and +2) or a proton at each O, or a hydride beside each metal atom, relaxed, undid that and relaxed again, and kept forms that were over 0.04 eV lower with no O–O or metal–metal bond. A wider search can still find lower ones. A sputtered or ALD film isn't made so, and its structure may differ.", "known_errors": "A random sample of defects was repeated, across some tens of amorphous oxides of In or Sn with various other cations. At the same structures, 34 r²SCAN levels differed in VASP by 0.03 eV, and 70 formation energies by 0.05 (root mean squares; 2 and 4% of the gap). From each method's conduction edge, 136 levels lay on average 0.53 eV higher in r²SCAN than in the RPA with G₀W₀'s edge, and 0.38 higher in HSE06 (20 and 14% of G₀W₀'s gap). DD-PBE0's and HISS's differed from the RPA's by 2 and 4% of it (root mean squares), though their gaps are 19 and 23% wider. None of those was a one-electron level, or that of a hydroxyl's own search. At 16 sites in ten oxides with other cations than In, Ga and Zn, about 50% more starts were added to r²SCAN's search for a hydroxyl at −1. Fourteen kept their energy within 0.05 eV. One came out 0.09 eV higher, and one 0.74 lower, which lowers its level by about a third of r²SCAN's gap. The following tests are of the same methods in amorphous In–Ga–Zn oxides. At 34 sites r²SCAN's search was repeated with twice the effort and another seed. Of their 60 forms, 49 kept their energy within 0.05 eV. Seven came out lower, by up to 0.4 eV (about 30% of r²SCAN's gap), and four higher, by up to 0.75. Forms in five compositions were relaxed again in cells eight times as large, in r²SCAN at the lower cutoff and with no new search. Some bare vacancies then gave their electrons to the band, and fell by 0.4 to 1.5 eV (30% of r²SCAN's gap or more), so the small cell can hold forms that a film wouldn't. They were all three neutral ones whose filled level lay within 0.3 eV of the conduction edge, three of 13 from there to 0.7, and seven of nine at +1 within 0.6, but none of 13 deeper forms. With electrons kept at the defect, 39 levels moved by 0.05 eV (root mean square; 4% of that gap), and 81 formation energies by 0.06, but 20 others, in which more than five atoms move over 0.5 Å, by 0.18 (15%). Those tests were made before the hydroxyl was searched at −1. With about twice the starts its energy stayed within 0.05 eV at 17 of 24 sites, fell at six, by up to 0.3 eV (about 25% of r²SCAN's gap), and rose at one, by 0.4. A site then also starts from the whole cell's other minima, which lowered about one in eight, by a median of 0.3 eV and up to 1.2. Others may be missed by as much. In cells eight times as large, 20 forms with two electrons trapped beside one H were relaxed again too. Five of the nine whose filled level lay over r²SCAN's conduction edge or within 0.3 eV of it gave them to the band, but none of 11 deeper ones. With their electrons kept, their levels moved by 0.05 eV (root mean square; 3% of r²SCAN's gap). With the hydroxyl, 13 r²SCAN levels differed in VASP by 0.02 eV (2% of the gap), and 11 lay on average 0.57 eV over the RPA's, HSE06's 0.36 over, DD-PBE0's 0.04 under and HISS's 0.06 over (19, 12, 1 and 2% of G₀W₀'s gap). The correction for images puts its whole charge at the H, which by a model of two point charges lowers its level by about 0.02 eV.", "lab_check": "Nothing that this method gives for defects in this film has been checked against measurements. Against six measured amorphous oxides with Sn or Mg, HSE06's gaps were on average 31% too narrow, and HISS's and DD-PBE0's 12 and 15% off (root mean squares). What follows is of the same method in oxides of In, Ga and Zn alone. We found no measured thermodynamic level or formation energy of this defect in an amorphous film, so those and their trends with composition are unchecked. r²SCAN and HSE06 make H a shallow donor in crystalline ZnO, In₂O₃ and β-Ga₂O₃, as H or muonium is observed to be, while DD-PBE0 and HISS put its (+1/−1) level 0.3 eV under β-Ga₂O₃'s conduction edge. In dense amorphous InGaZnO₄ each method makes the lowest H⁺ stabler than the lowest H⁻ up to the conduction edge, in all eight cells, and in HSE06 no neutral atom was stable at any of 58 sites, as measured carriers and muons imply. A hydroxyl beside two trapped electrons, which was searched after that check, is stabler than the cell's lowest H⁺ at the edge in one of them in DD-PBE0 and HISS, and in none in r²SCAN or HSE06. With no bar set, H⁻'s filled level there (at the 50 or so sites where it stood out from the valence band) was on average 27% shallower in HSE06 than a measured state that grows with H but may be OH's, and 3 to 6% deeper in HISS and DD-PBE0. Five of hydrogen's harmonic wavenumbers in crystalline ZnO and In₂O₃ were 5.3% from measured ones in r²SCAN (root mean square, with the stretches' anharmonicity taken out), which just misses our bar of 5%. HSE06's gap of amorphous InGaZnO₄ is 21% under measured ones, and DD-PBE0's and HISS's are 8 to 9% over.", "cell": {"atoms": "In30 Sn10 Zn20 O85", "side_Å": 12.28, "film's_density_g/cm³": 6.55}, "site": "cell 3, site 141, an O that was chosen at random, apart from its cell's others", "cell's_gap_eV": {"r²SCAN": 1.08, "HSE06": 2.13, "DD-PBE0": 2.83, "HISS": 3.05, "HSE06, relaxed": 2.18}, "calculated_static_permittivity_in_the_correction": 14.7, "charges": [{"charge": "+1", "starting_structures": "56, of which 10 went to another place or bonding", "hydrogen_is": "a hydroxyl", "hydrogen": [{"nearest_O_Å": 0.968, "next_O_Å": 2.45, "between_those_O_Å": 2.89, "nearest_O's_metals": "Zn at 2.05 Å (4 O), In at 2.25 Å (6 O), In at 2.27 Å (6 O)", "Bader_charge_e": 0.58}], "from_the_chosen_site_Å": 3.34, "film's_change": {"furthest_move": "Zn by 1.00 Å", "move_over_0.5_Å": "1 Zn", "bonds_broken": "1 Zn–O", "bonds_made": "2 Zn–O"}, "atoms_within_3.5_Å_xyz": "H 0.00 0.00 0.00; O -0.61 0.31 -0.69; Zn 0.81 0.36 -2.18; O 2.20 -0.27 -1.04; Zn -0.54 0.10 2.60; O -2.08 -0.72 1.60; In -2.57 -0.82 -0.52; In -1.59 2.30 -0.34; O 1.36 0.51 2.56; O -1.49 1.90 1.87; O 0.51 -2.83 -1.61", "H's_wavenumbers_cm⁻¹": [3718, 792, 698], "formation_energy_eV": {"r²SCAN": -1.26, "HSE06": -1.1, "DD-PBE0": -0.8, "HISS": -0.78, "HSE06, relaxed": -1.06}, "of_which_the_images'_correction_in_r²SCAN_eV": 0.09, "to_add_for_a_free_energy_eV": {"for its H, against 0.05 bar of H₂": {"100 °C": 0.44}}}, {"charge": "0", "searched_without": "any start from the hydroxyl beside trapped electrons, which with one electron may be a form too, and the lowest", "starting_structures": "2, of which 2 gave electrons to the conduction band", "no_form": "r²SCAN found none here, and the hybrids weren't tried."}, {"charge": "−1", "searched_as": "H⁻ on metal", "starting_structures": "45, of which 15 gave electrons to the conduction band and 2 went to another place or bonding", "hydrogen_is": "H on metal", "hydrogen": [{"nearest_O_Å": 2.705, "its_metals": "Zn at 1.66 Å (3 O), Zn at 1.75 Å (3 O)", "Bader_charge_e": -0.42}], "from_the_chosen_site_Å": 2.94, "film's_change": {"furthest_move": "Zn by 0.59 Å", "move_over_0.5_Å": "1 Zn"}, "atoms_within_3.5_Å_xyz": "H 0.00 0.00 0.00; Zn 1.34 0.35 0.93; Zn -1.08 1.27 0.53; O 0.33 2.07 1.71; O -1.19 -0.72 2.36; O -1.58 1.76 -1.39; O 1.38 1.15 -2.10; O 1.91 -1.97 -0.58; O 1.65 -1.30 2.04; O -0.39 -1.48 -2.55; In 1.63 -0.84 -2.37; O -2.95 0.63 0.76; O 2.61 1.86 0.50; O -1.59 -2.77 0.72; Zn -0.24 1.79 -2.84; In 0.05 -2.68 2.06; In -1.60 -2.67 -1.44; Sn -2.89 -1.30 1.39", "H's_wavenumbers_cm⁻¹": [1394, 1193, 645], "highest_filled_Kohn–Sham_level_with_over_8%_on_H,_where_near_or_over_the_valence_edge_eV": {"r²SCAN": -0.61, "HSE06": -1.49, "DD-PBE0": -2.18, "HISS": -2.28, "HSE06, relaxed": -1.65}, "formation_energy_eV": {"r²SCAN": 1.33, "HSE06": 1.21, "DD-PBE0": 0.89, "HISS": 0.77, "HSE06, relaxed": 1.16}, "of_which_the_images'_correction_in_r²SCAN_eV": 0.09, "to_add_for_a_free_energy_eV": {"for its H, against 0.05 bar of H₂": {"100 °C": 0.32, "250 °C": 0.44}}}, {"charge": "−1", "searched_as": "a hydroxyl beside two trapped electrons", "starting_structures": "102, of which 72 gave electrons to the conduction band, 1 went to another place or bonding and 3 trapped their charge elsewhere in the film", "hydrogen_is": "a hydroxyl", "hydrogen": [{"nearest_O_Å": 1.024, "next_O_Å": 1.47, "between_those_O_Å": 2.49, "nearest_O's_metals": "Zn at 2.02 Å (4 O), In at 2.23 Å (6 O), In at 2.38 Å (4 O)", "Bader_charge_e": 0.62}], "trapped_electrons": {"of_the_highest_filled_level": "In with 4 O has 21% (and gains 0.71 e), Zn with 3 O has 18% (and gains 0.34 e)", "closest_of_those_metals": "In–Zn at 2.61 Å, against 3.31 in the perfect film"}, "from_the_chosen_site_Å": 2.81, "film's_change": {"furthest_move": "O by 2.52 Å", "move_over_0.5_Å": "5 O, 3 Zn and 2 In", "bonds_broken": "1 In–O and 3 Zn–O", "bonds_made": "3 In–O and 5 Zn–O"}, "atoms_within_3.5_Å_xyz": "H 0.00 0.00 0.00; O -0.92 0.36 0.28; O 1.19 -0.62 -0.60; Zn -0.69 2.30 -0.20; In -2.03 -1.30 -0.71; In -0.77 -0.72 2.40; In 0.88 0.46 -2.44; O -1.09 -0.48 -2.42; O -0.48 -2.92 0.03; O 0.44 2.40 -1.85; In 2.90 -0.92 0.51; In 0.90 -2.54 -1.60; O -2.70 -1.52 1.46", "H's_wavenumbers_cm⁻¹": [2546, 1274, 1156], "trapped_electrons'_Kohn–Sham_level_eV": {"r²SCAN": -0.11, "HSE06": -0.63, "DD-PBE0": -1.29, "HISS": -1.11, "HSE06, relaxed": -0.73}, "formation_energy_eV": {"r²SCAN": 0.76, "HSE06": 0.7, "DD-PBE0": 0.4, "HISS": 0.62, "HSE06, relaxed": 0.64}, "of_which_the_images'_correction_in_r²SCAN_eV": 0.02, "relaxed_at_+1,_in_r²SCAN_at_the_lower_cutoff": {"over_the_form_given_at_+1_eV": 0.58, "film's_furthest_atom_from_its_first_place_Å": 2.56}}], "level_(+1/−1)_from_the_conduction_edge_eV": {"r²SCAN": 1.01, "HSE06": 0.9, "DD-PBE0": 0.6, "HISS": 0.7, "HSE06, relaxed": 0.85}, "that_level_with_each_form_at_−1_eV": {"searched as H⁻ on metal": {"r²SCAN": 1.29, "HSE06": 1.16, "DD-PBE0": 0.85, "HISS": 0.78, "HSE06, relaxed": 1.11}, "searched as a hydroxyl beside two trapped electrons": {"r²SCAN": 1.01, "HSE06": 0.9, "DD-PBE0": 0.6, "HISS": 0.7, "HSE06, relaxed": 0.85}}, "stable_charge_at_the_conduction_edge,_before_any_hop": {"r²SCAN": "+1", "HSE06": "+1", "DD-PBE0": "+1", "HISS": "+1", "HSE06, relaxed": "+1"}, "those_methods_agree_on_it": true, "notes": ["In the second form at −1, in r²SCAN, the highest filled level lies over the conduction edge or within 0.3 eV of it, so in a larger cell the band may take its electrons.", "In the second form at −1, the film doesn't go back once the defect is undone, but in r²SCAN stays 2.08 eV over where it began."], "note_on_the_runs": "A run of rough relaxations has up to four, with the time of all and the steps of the longest.", "run_times": ["rough r²SCAN relaxations of a search, in our DFT code, 61 runs (145 to 146 atoms): 52 to 1,704 s each on 4 vCPUs (AMD EPYC, Intel Xeon).", "relaxations with a learned potential, and not DFT, 2 runs (146 atoms): 7 s each on one shared H100.", "r²SCAN relaxation and single point, in our DFT code, 5 runs (145 to 146 atoms): 121 to 197 s each on 8 vCPUs (AMD EPYC).", "single points in HSE06, DD-PBE0, HISS, with the search for lower states, in our DFT code, 2 runs (146 atoms): 791 to 1,139 s each on 16 vCPUs (AMD EPYC, Intel Xeon).", "HSE06 relaxation and single point, in our DFT code, 2 runs (146 atoms): 449 to 463 s each on 16 vCPUs (AMD EPYC).", "r²SCAN force constants by finite differences, in our DFT code, 3 runs (146 atoms): 135 to 451 s each on 8 vCPUs (AMD EPYC).", "the molecule H₂ in each method, in our DFT code (2 atoms): 128 s on 8 vCPUs (AMD EPYC).", "single points in HSE06, DD-PBE0, HISS, with the search for lower states, in our DFT code, 2 runs (145 to 146 atoms): 43 to 50 s each on one H100.", "HSE06 relaxation and single point, in our DFT code, 2 runs (145 to 146 atoms): 22 to 26 s each on one H100.", "single points in r²SCAN, HSE06, DD-PBE0, HISS, with the search for lower states, in our DFT code (145 atoms): 116 s on one H100.", "single points in HSE06, with the search for lower states, in our DFT code (145 atoms): 33 s on one H100."]}